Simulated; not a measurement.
{"formula": "AlGeTe", "space_group": "R-3m", "property": "lattice thermal conductivity", "of": {"temperature_K": 600}, "method": {"name": "the phonons' Boltzmann equation with three-phonon, four-phonon and isotope scattering, and wave-like tunnelling between branches, on forces from r²SCAN+rVV10", "program": "The DFT code, phono3py 4.13 and FourPhonon 1.3, with our own scripts for the force constants", "known_error": "In our test of r²SCAN+rVV10 near 300 K on 14 crystals of layers or chains, and none of molecules, it was typically a factor of 1.4 from the measured value, and mostly too high."}, "notes": ["The crystal is taken as perfectly ordered, and any mixing of its elements on one kind of site, as in a solid solution, would usually lower the conductivity, and greatly if their masses differ widely.", "The conductivity is a mean over directions, for the perfect lattice as it is at 0 K, whether or not that survives to this temperature.", "The force constants were fitted to the forces in 124 randomly displaced supercells, with Born charges found by perturbation theory with r²SCAN.", "Across weak bonds the value is the least sure: in three layered crystals, other random supercells moved it by 11 to 24%, and the ratio of the best direction to the worst by up to 37%.", "The strongest bonds set the cubic forces' share, which says little of a loosely held atom.", "The carriers' medians are weighted by the heat that each mode carries, and that of the free path needn't be the product of the other two. These medians follow whichever modes still carry the heat, so more scattering can raise them.", "The carriers' speed along a direction is only its part that way, and the figures that name no direction are of the mean.", "Branches are counted from the lowest at each wavevector.", "The phonons' mesh has 2,025 wavevectors, and a listed mode's share of the heat is that of all its equivalent wavevectors together. The modes nearest Γ also stand for the longer waves that the mesh misses, so their shares, and those of the lowest frequencies, depend on the mesh. The four-phonon rates are sampled at random, so the lifetime and share of a mode that is scattered mostly that way can be far off.", "Tunnelling between branches is in the conductivity, and is left out of the shares of the heat and of the medians.", "The grains' walls are taken to scatter every phonon. The values by axis within one grain include tunnelling.", "Wavevectors q are in the reciprocal axes of the conventional cell.", "The values leave out spin–orbit coupling.", "The remaining notes are on the crystal's structure and ground state.", "Without spin–orbit coupling, a narrow gap in r²SCAN+rVV10 of a compound of Sb, Te, Hg or Tl can be too wide as well as too narrow."], "caution": "Some of these results are doubtful; see the notes after them.", "structure": {"cell": {"a": 4.055, "c": 35.526}, "sites": [["Al", "6c", 0, 0, 0.2472], ["Ge", "6c", 0, 0, 0.1782], ["Te", "6c", 0, 0, 0.3839]], "relaxed_in": "r²SCAN+rVV10", "starting_structure": "a calculated one, made by putting other elements into a structure from the Materials Project or the Crystallography Open Database and relaxing it with the learned potential PET-OMat"}, "values": {"conductivity_W_per_m_K": 8.6, "conductivity_by_axis_W_per_m_K": {"a": 12, "b": 12, "c": 0.89}, "isotopically_pure_conductivity_W_per_m_K": 9.0, "conductivity_in_100_nm_grains_W_per_m_K": 5.1, "conductivity_by_axis_within_one_100_nm_grain_W_per_m_K": {"a": 7.4, "b": 7.4, "c": 0.51}, "frequency_below_which_heat_is_carried_in_100_nm_grains_cm-1": {"50%": 71, "90%": 108}, "percent_of_heat_by_the_lowest_three_branches_in_100_nm_grains": 44, "lattice_thermal_diffusivity_mm2_per_s": 6.0, "isochoric_heat_capacity_MJ_per_m3_K": 1.44, "heat_carriers": {"median_free_path_nm": 41, "median_speed_km_per_s": 2.0, "median_lifetime_ps": 21, "percent_of_heat_capacity_that_carries_half_the_heat": 3.1}, "heat_carriers_along_the_best_direction": {"median_speed_km_per_s": 1.6, "median_lifetime_ps": 21, "percent_of_heat_capacity_that_carries_half_the_heat": 2.1}, "heat_carriers_along_the_worst_direction": {"median_speed_km_per_s": 0.87, "median_lifetime_ps": 41, "percent_of_heat_capacity_that_carries_half_the_heat": 0.18}, "frequency_below_which_heat_is_carried_cm-1": {"50%": 54, "90%": 97}, "percent_of_heat_by_frequency_cm-1": {"0 to 20": 10, "20 to 40": 26, "40 to 60": 18, "60 to 80": 19, "80 to 100": 17, "100 to 120": 4, "120 to 140": 2, "over 140": 4}, "percent_of_heat_by_branch": {"1": 11, "2": 24, "3": 24, "4": 10, "5": 8, "6": 8, "7 to 18": 15}, "modes_that_carry_the_most_heat": [{"branch": 3, "at": "q = (1/15, 0, 0)", "equivalent_wavevectors": 6, "frequency_cm-1": 28, "speed_km_per_s": 4.3, "lifetime_ps": 130, "percent_of_heat": 4.9}, {"branch": 3, "at": "q = (1/15, 0, 1/3)", "equivalent_wavevectors": 6, "frequency_cm-1": 28, "speed_km_per_s": 4.2, "lifetime_ps": 120, "percent_of_heat": 3.4}, {"branch": 2, "at": "q = (1/15, 0, 0)", "equivalent_wavevectors": 6, "frequency_cm-1": 17, "speed_km_per_s": 2.6, "lifetime_ps": 210, "percent_of_heat": 2.9}, {"branch": 3, "at": "q = (0, 1/15, 1/3)", "equivalent_wavevectors": 6, "frequency_cm-1": 29, "speed_km_per_s": 4.2, "lifetime_ps": 78, "percent_of_heat": 2.3}, {"branch": 2, "at": "q = (0, 1/15, 1/3)", "equivalent_wavevectors": 6, "frequency_cm-1": 17, "speed_km_per_s": 2.5, "lifetime_ps": 200, "percent_of_heat": 2.1}, {"branch": 2, "at": "q = (1/15, 0, 1/3)", "equivalent_wavevectors": 6, "frequency_cm-1": 18, "speed_km_per_s": 2.5, "lifetime_ps": 130, "percent_of_heat": 1.4}, {"branch": 2, "at": "q = (1/15, 1/15, 1/3)", "equivalent_wavevectors": 12, "frequency_cm-1": 31, "speed_km_per_s": 2.9, "lifetime_ps": 68, "percent_of_heat": 1.3}, {"branch": 3, "at": "q = (1/15, 0, 2/3)", "equivalent_wavevectors": 6, "frequency_cm-1": 30, "speed_km_per_s": 3.9, "lifetime_ps": 61, "percent_of_heat": 1.1}], "heat_capacity_weighted_anharmonic_linewidth_percent_of_frequency": 1.0, "cubic_forces_at_classical_thermal_displacements_percent_of_harmonic": 23, "four_phonon_percent_of_heat_carrying_phonons_scattering": 20, "tunnelling_percent_of_conductivity": 1}, "ground_state": {"method": "r²SCAN+rVV10", "program": "dft", "energy_above_hull_meV_per_atom": 0, "magnetic_order": "none"}, "notes_on_the_results": {"notes": ["The conductivity would be 31% higher without four-phonon scattering, and 9% lower in the relaxation-time approximation.", "Our own correction for the longest sound waves, which phono3py's mesh samples poorly, gives 9% of the conductivity.", "By the fitted force constants, the lowest optical mode at Γ is 45 cm⁻¹, moving the atoms mostly perpendicular to c, with 85% of its kinetic energy on Te and 15% on Al; and the lowest mode of the waves that double the cell, at q = (0, 0, 3/2), is 16 cm⁻¹, moving the atoms mostly perpendicular to c, with 52% of its kinetic energy on Te, 36% on Ge and 11% on Al. Under 40 cm⁻¹ the fit can be off by tens of cm⁻¹, and can hide a weak instability. A mode can be low because its atoms are heavy, so these shares needn't show which atom is held most loosely.", "A separate calculation of its harmonic spectrum, by frozen waves, found no imaginary mode at its own wavevectors."]}, "run_times": {"this_property": ["Drawing of randomly displaced supercells: 1 s on 4 vCPUs (AMD EPYC).", "r²SCAN+rVV10 single point, 96 runs: from 7 s (24 atoms, 12 k-points) to 20 s (30 atoms, 24 k-points) on 16 vCPUs (AMD EPYC), summing to 17 min.", "r²SCAN+rVV10 single point, 32 runs: from 14 s (24 atoms, 2×2×2 k-mesh) to 19 s (18 atoms, 18 k-points) on 4 vCPUs (AMD EPYC), summing to 8.7 min.", "r²SCAN DFPT permittivity and Born charges with their ground state (6 atoms, 128 k-points, 432-point k-mesh for the density and further k-points of its own for the field's response): 89 s on 4 vCPUs (AMD EPYC 9R45).", "phono3py and FourPhonon, phonon Boltzmann transport with three-phonon scattering and randomly sampled four-phonon processes, after a fit of force constants to given forces (6 atoms, 2,025 three-phonon q-points): 4.4 min on 16 vCPUs (Intel Xeon).", "Together these used 6.3 vCPU-hours."]}}